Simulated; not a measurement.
{"formula": "NaBi3O4Cl2", "space_group": "Amm2", "property": "effective masses", "method": {"name": "r²SCAN without spin–orbit coupling or phonons, as the bare bands' conductivity masses, averaged over each edge's carriers at 300 K", "program": "The DFT code and BoltzTraP2 26.3.1", "known_error": "Without spin–orbit coupling, masses in compounds of Tl, Pb, Bi, Po or At can be far off, and in our tests on two lead chalcogenides were about four times the measured ones or more."}, "notes": ["A carrier's mass is the harmonic mean over directions.", "The distance to the next band is the least at one k-point, among the states within 0.1 eV of the edge.", "Spin–orbit coupling on its heavy atoms can change the masses markedly.", "Coordinates of k are in the reciprocal axes of the conventional cell.", "The remaining notes are on the crystal's structure and ground state.", "With spin–orbit coupling a gap in r²SCAN is usually too narrow, so it needn't be nearer the real one than the gap without."], "caution": "Some of these results are doubtful; see the notes after them.", "values": {"electron_mass_mₑ": 0.57, "electron_masses_by_direction_mₑ": {"along a": 0.38, "along b": 0.39, "along c": 13}, "electron_density_of_states_mass_mₑ": 1.3, "effective_density_of_conduction_states_at_300_K_per_cm3": 3.9e+19, "conduction_bottom_at": "zone-boundary point k = (0, 0, 1)", "distance_to_the_next_conduction_band_eV": 0.87, "hole_mass_mₑ": 2.5, "hole_masses_by_direction_mₑ": {"along b": 1.3, "along c": 4.5, "along a": 4.7}, "hole_density_of_states_mass_mₑ": 4.7, "effective_density_of_valence_states_at_300_K_per_cm3": 2.6e+20, "valence_top_at": "near k = (0.5, 0.39, 1)", "distance_to_the_next_valence_band_eV": 0.18}, "structure": {"cell": {"a": 5.503, "b": 5.513, "c": 12.218}, "sites": [["Na", "2a", 0, 0, 0], ["Bi", "2a", 0, 0, 0.3071], ["Bi", "2b", 0.5, 0, 0.492], ["Bi", "2b", 0.5, 0, 0.808], ["O", "8f", 0.2572, 0.2419, 0.3969], ["Cl", "2a", 0, 0, 0.6522], ["Cl", "2b", 0.5, 0, 0.1423]], "relaxed_in": "r²SCAN", "starting_structure": "a calculated one from the Materials Project"}, "ground_state": {"method": "r²SCAN", "program": "dft", "energy_above_hull_meV_per_atom": 0, "magnetic_order": "none"}, "notes_on_the_results": {"notes": ["HSE06 puts the conduction bottom at Γ, so the electrons' masses may differ from these.", "The remaining notes are on the crystal's structure and ground state.", "Without spin–orbit coupling, a wide gap in r²SCAN of an oxide of Bi is typically within about 10% of the measured edge of absorption."]}, "run_times": {"this_property": ["r²SCAN single point with band energies, 2 runs (10 atoms, 48 k-points): 11 s (bands at 1 k-point) and 24 s (bands at 62 k-points) on 4 vCPUs (Intel Xeon).", "r²SCAN single point with band energies, 5 runs (10 atoms, 48 k-points): from 10 s (bands at 250 k-points) to 23 s (bands at 252 k-points) on 16 vCPUs, summing to 82 s.", "BoltzTraP2, band interpolation and Boltzmann transport (10 atoms, 4 bands, 806 irreducible k-points): 35 s on 4 vCPUs (AMD EPYC).", "Together these used 27 vCPU-minutes."]}}